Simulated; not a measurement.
{"formula": "K3Pu2TiS6", "space_group": "C2/m", "property": "relaxed structure and formation energy", "method": {"name": "r²SCAN", "program": "dft", "known_error": "On compounds of Pa to Cm in our tests, with or without rVV10, it missed over 50 measured formation enthalpies by 0.07 to 0.08 eV per atom and 147 volumes by 2.2% on average."}, "notes": ["A learned potential took the relaxation's first steps, and DFT finished it. No distortion of lower symmetry was looked for, except any that an order of spins or orbitals brings, so the crystal may be unstable against one.", "The values with spin–orbit coupling rest on a further run, with no atom moved and the spins started along c. All the others leave it out. With Pa to Cm we haven't tested the coupling's effect on the formation energy against measurement, and it can differ much between functionals and between programs.", "The hull is built from a list of measured and predicted phases of these elements, in the same method. Most of those were relaxed by a learned potential and then loosely by DFT, which in a few left the potential's cell as it was.", "In our tests the cohesive energies of 22 transition metals missed by 0.4 eV per atom on average, and a compound carries its elements' errors in proportion.", "In our tests the cohesive energies of Th to Cm missed by up to 1 eV per atom.", "The density takes Pu's mass number as 244.", "A label such as K1 counts that element's sites, in the structure's order.", "Our list of phases has no other structure of this formula, so none was compared.", "A partly filled 5f shell has several states in r²SCAN, and a calculation can end in one that is up to 0.1 eV per atom above the lowest, with another gap and another ranking of the magnetic orders.", "The moments on plutonium are the spins alone, without the orbital moment, which opposes the spin and is usually as large or larger. The real moments on plutonium, and their order, may be quite different, or they may vanish. With five 5f electrons plutonium's real moment is about 1 μB at most, and with six it is zero, so a larger spin here doesn't mean a larger real moment.", "Plutonium has no stable isotope, so this crystal is radioactive.", "Its two gaps alone don't show whether spin–orbit coupling has inverted the bands.", "With spin–orbit coupling a gap in r²SCAN is usually too narrow, unless the bands are inverted, so it needn't be nearer the real one than the gap without.", "r²SCAN can choose the wrong magnetic order, or give one to a crystal that really has none."], "caution": "Some of these results are doubtful; see the notes after them.", "structure": {"cell": {"a": 6.924, "b": 12.059, "c": 7.65, "beta": 107.89}, "sites": [["K", "2a", 0, 0, 0], ["K", "4g", 0, 0.3308, 0], ["Pu", "4h", 0, 0.1654, 0.5], ["Ti", "2d", 0, 0.5, 0.5], ["S", "4i", 0.2547, 0, 0.7], ["S", "8j", 0.2196, 0.3458, 0.6972]], "relaxed_in": "r²SCAN", "before_relaxation": {"source": "a calculated one from the Alexandria database", "space_group": "C2/m", "cell": {"a": 6.848, "b": 11.863, "c": 7.691, "beta": 107.32}, "sites": [["K", "2a", 0, 0, 0], ["K", "4g", 0, 0.3311, 0], ["Pu", "4h", 0, 0.1665, 0.5], ["Ti", "2d", 0, 0.5, 0.5], ["S", "4i", 0.254, 0, 0.6961], ["S", "8j", 0.2212, 0.3441, 0.696]]}}, "values": {"formation_energy_eV_per_atom": -1.831, "energy_above_hull_meV_per_atom": 39, "cohesive_energy_eV_per_atom": 4.45, "band_gap_eV": 0.36, "gap_is_direct": false, "least_direct_gap_eV": 0.42, "density_g_per_cm3": 4.62, "volume_Å3_per_atom": 25.33, "magnetic_order": "ferromagnetic", "kind_of_order_is_decided_in_this_method": false, "net_moment_μB_per_formula_unit": 11.0, "formation_energy_with_spin_orbit_eV_per_atom": -1.819, "band_gap_with_spin_orbit_eV": 0.2, "dimensions_of_bonding": 3, "is_polar": false, "nearest_neighbours_Å": {"Ti–S": 2.58, "Pu–S": 2.79, "K–S": 3.14}, "neighbours": {"K1": "6 S (4 at 3.14 and 2 at 3.30 Å) [KS₆ octahedron, angles 73 to 107°]", "K2": "6 S (2 at 3.14, 2 at 3.15 and 2 at 3.30 Å) [KS₆ octahedron, angles 73 to 104°]", "Pu": "6 S (2 at 2.79, 2 at 2.80 and 2 at 2.81 Å) [PuS₆ octahedron, angles 79 to 96°]", "Ti": "6 S (4 at 2.58 and 2 at 2.61 Å) [TiS₆ octahedron]", "S1": "1 Ti at 2.61 Å, 2 Pu at 2.79 Å and 3 K (2 at 3.15 and 1 at 3.30 Å)", "S2": "1 Ti at 2.58 Å, 2 Pu at 2.80 and 2.81 Å and 3 K (2 at 3.14 and 1 at 3.30 Å)"}, "shortest_distances_of_other_pairs_Å": {"K–K": 3.97, "Pu–Pu": 3.99, "Pu–Ti": 4.0}, "lowest_mixture_of_other_formulas": [{"formula": "KPuS2", "space_group": "R-3m", "share_of_atoms": 0.667, "formation_energy_eV_per_atom": -1.993, "structure_is_by_analogy": true}, {"formula": "K5Ti2S6", "space_group": "C2/c", "share_of_atoms": 0.197, "formation_energy_eV_per_atom": -1.588, "structure_is_from": "Alexandria"}, {"formula": "KTi12S16", "space_group": "P-1", "share_of_atoms": 0.11, "formation_energy_eV_per_atom": -1.688, "structure_is_by_analogy": true}, {"formula": "KTi2S4", "space_group": "Pmmn", "share_of_atoms": 0.026, "formation_energy_eV_per_atom": -1.649, "structure_is_by_analogy": true}], "energy_above_that_mixture_meV_per_atom": 39}, "notes_on_the_results": {"notes": ["Through its 6 S, Pu shares edges with 3 Pu and 3 Ti. Through its 6 S, Ti shares edges with 6 Pu. That count leaves out K.", "The formation energy is relative to bcc K, distorted δ-Pu (not its usual form, antiferromagnetic in r²SCAN, unlike the real metal), ω-Ti (lower in r²SCAN than its usual form) and orthorhombic S₈.", "The magnetic order is undecided, since an order that lay near or below parallel spins in rougher runs has no final run on this structure.", "A distortion to a lower symmetry strains the crystal by up to 0.6% and shifts atoms by up to 0.05 Å, which is averaged out in the structure that is given. Before that averaging, Ti has 6 S at 2.53 to 2.64 Å; Pu has 6 S at 2.78 to 2.83 Å.", "The band gap is indirect, from Γ to the zone-boundary point k = (0, 1, 0). Both edges of the gap belong to the majority spin. The least direct gap within one spin lies at the zone-boundary point k = (0.5, 0.5, −0.5). r²SCAN puts the filled 5f levels of plutonium too high and the empty ones too low, so the real gap may be much wider than r²SCAN's. Here k is in the reciprocal axes of the conventional cell."]}, "run_times": {"relaxation_and_ground_state": ["The learned potential PET-OMat, first guess at the structure, which DFT may not use (12 atoms): 7 s on 4 vCPUs (Intel Xeon).", "r²SCAN single point (12 atoms, 40 k-points, spin-polarised): 54 s on 4 vCPUs (Intel Xeon).", "r²SCAN single point, 27 runs (spin-polarised): from 20 s (12 atoms, 80 k-points, light settings) to 19 min (48 atoms, 48 k-points) on 16 vCPUs, summing to 78 min.", "r²SCAN relaxation, 3 runs (spin-polarised): from 4.2 min (24 atoms, 30 k-points, 8 steps) to 34 min (48 atoms, 48 k-points, 4 steps) on 16 vCPUs, summing to 44 min.", "r²SCAN relaxation (48 atoms, 18 k-points, spin-polarised, 8 steps): 82 min on 32 vCPUs (Intel Xeon).", "r²SCAN relaxation, with its SCF unconverged (48 atoms, 18 k-points, spin-polarised): 6.2 min on 16 vCPUs (Intel Xeon).", "r²SCAN single point with band energies, 3 runs (12 atoms, spin-polarised): from 24 s (48 k-points, bands at 16 k-points) to 66 s (160 k-points, bands at 58 k-points) on 16 vCPUs, summing to 2.5 min.", "r²SCAN+SOC single point with band energies, 2 runs (12 atoms, 48 k-points): 6.1 min (bands at 16 k-points) and 16 min (with a search for the band edges over many further k-points) on 16 vCPUs (Intel Xeon).", "Together these used 85 vCPU-hours."]}}